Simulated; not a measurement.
{"formula": "TiNbCo", "space_group": "Cmcm", "property": "orbital make-up of the electronic states", "method": {"name": "r²SCAN, with Löwdin's projections of the states", "program": "our DFT code", "known_error": "In our tests on 61 crystals, our DFT code and VASP agreed within 0.05 eV on a centre and 1 point on a share nine times in ten, but another choice of orbitals often changes a share by 10 to 60% of itself, and typically moves a centre by 0.1 eV, or by 0.3 for an early metal's d and 0.7 for a metal's p."}, "notes": ["Our DFT code projects the states on free atoms' orbitals, made orthogonal by Löwdin's method, and our own script averages over energy, so counts and shares are approximate.", "A shell's centre is the mean energy of the middle 80% of its filled states, over all its element's atoms, and its marks are the means around their 10% and 90% points. Its count includes its share of the bonds, so a formally empty shell has one too.", "Energies are from the Fermi level, and states are counted down to −12 eV, or −17 for Ti 3d and Nb 4d. A shell may have gaps between its marks, so its centre is a mean and needn't be a level. Weight in a distant band can pull a mark far out, and the centre too.", "Densities of states are of both spins, and are converged to about 5%, except beside narrow peaks and in dips. Those at the Fermi level are averaged over about 0.1 eV, so beside a steep edge they take in its tail.", "The rest of the states lies in shells that aren't named, such as most elements' outer s, or in no orbital, as between the atoms. Most metals' empty p shells aren't projected on, so their neighbours' counts and shares take in part of that weight.", "The remaining notes are on the crystal's structure and ground state.", "r²SCAN puts the magnetic metals Cr, Fe and Co too low in energy beside many of their compounds, so one that has been made can seem unstable, most of all where that element is among its competing phases.", "r²SCAN can give a metal moments that are too large, or that the real one lacks, and can choose the wrong order."], "structure": {"cell": {"a": 4.307, "b": 9.875, "c": 4.293}, "sites": [["Ti", "4c", 0, 0.095, 0.25], ["Nb", "4c", 0, 0.4071, 0.25], ["Co", "4c", 0, 0.7507, 0.25]], "relaxed_in": "r²SCAN", "starting_structure": "a calculated one from the Alexandria database"}, "values": {"filled_shells": {"Ti 3d": {"electrons_per_atom": 2.8, "centre_eV": -1.87, "lower_mark_eV": -3.8, "upper_mark_eV": -0.5}, "Nb 4d": {"electrons_per_atom": 4.4, "centre_eV": -2.32, "lower_mark_eV": -4.2, "upper_mark_eV": -0.7}, "Co 3d": {"electrons_per_atom": 7.7, "centre_eV": -2.71, "lower_mark_eV": -4.1, "upper_mark_eV": -1.3}}, "states_at_the_fermi_level_per_eV_per_atom": 0.46, "mean_states_per_eV_per_atom_in_ranges_from_the_fermi_level": {"−1.5 to 0 eV": 0.94, "−0.3 to 0 eV": 0.43, "0 to 0.3 eV": 0.72, "0 to 1.5 eV": 1.4}, "shares_at_the_fermi_level_percent": {"Nb 4d": 34, "Ti 3d": 31, "Co 3d": 14, "the rest": 21}, "states_at_the_fermi_level_per_eV_per_atom_of_its_element": {"Ti 3d": 0.42, "Nb 4d": 0.47, "Co 3d": 0.2}}, "ground_state": {"method": "r²SCAN", "program": "our DFT code", "energy_above_hull_meV_per_atom": 104, "magnetic_order": "ferromagnetic"}, "notes_on_the_results": {"notes": ["Within 1.5 eV of the Fermi level the density of states, per eV and atom and averaged over about 0.1 eV, is highest (2.50) at +1.20 eV. Within 1.5 eV of the Fermi level it is lowest (0.42) at −0.10 eV."]}, "run_times": {"this_property": ["Our DFT code, r²SCAN single point with density of states (6 atoms, 648 k-points, 4,335-point k-mesh for the density of states, spin-polarised): 27 s on 16 vCPUs (AMD EPYC)."]}}